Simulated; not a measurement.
{"series": "Responses to fields and strains: HfO2 with n Sc on cation sites and n Nb on cation sites, in a cell of 32 formula units, stress-free", "what_changes": "the number n", "about": "These values are gathered from the members' own records, and the series may have further members that aren't given here. A pair of members is compared in the methods that have both. The methods disagree on it if two put it in opposite orders, each by more than any stated margin, and it's otherwise too close to tell if one is within that margin. Signs are counted likewise. A percentage is null where the mean size is within the margin. Agreement between methods doesn't show that they're right.", "quantities": [{"quantity": "the polar phase's mean static permittivity", "methods_and_checks": ["DFT, for one domain at 0 K, from structures that the learned potential PET-MAD proposed. Each functional has its own relaxations. Against measurements, the static permittivity of stress-free cells in r²SCAN+rVV10 had errors of −31 to +145% (8 values) in HfO2 and its alloys and −11 to +27% (6 values) in ZrO2 and its alloys."], "members": [{"member": "n = 0 (Hf32O64)", "r²SCAN+rVV10": 20.9, "r²SCAN": 21.6, "PBEsol": 22.3, "LDA": 21.1, "HSE06": 20.8}, {"member": "n = 1 (Hf30ScNbO64)", "r²SCAN+rVV10": 21.5, "r²SCAN": 22.2, "PBEsol": 22.9, "LDA": 21.6, "HSE06": 21.4}, {"member": "n = 2 (Hf28Sc2Nb2O64)", "r²SCAN+rVV10": 22.0, "r²SCAN": 22.7, "PBEsol": 23.4, "LDA": 22.0, "HSE06": 21.9}, {"member": "n = 4 (Hf24Sc4Nb4O64)", "r²SCAN+rVV10": 23.1, "r²SCAN": 24.1, "PBEsol": 24.7, "LDA": 23.0, "HSE06": 23.3}], "agreement": {"margin": 0.2, "all methods": {"on_each_member's_sign": {"agree": 4, "disagree": 0}, "on_each_pair's_order": {"agree": 6, "disagree": 0}}, "r²SCAN against r²SCAN+rVV10": {"on_each_member's_sign": {"agree": 4, "disagree": 0}, "on_each_pair's_order": {"agree": 6, "disagree": 0}, "mean_difference": 0.775, "mean_absolute_difference_as_percent_of_the_mean_size": 3.5, "mean_absolute_difference_in_changes_between_members_as_percent_of_their_mean_size": 12.7}, "PBEsol against r²SCAN+rVV10": {"on_each_member's_sign": {"agree": 4, "disagree": 0}, "on_each_pair's_order": {"agree": 6, "disagree": 0}, "mean_difference": 1.45, "mean_absolute_difference_as_percent_of_the_mean_size": 6.6, "mean_absolute_difference_in_changes_between_members_as_percent_of_their_mean_size": 8.5}, "LDA against r²SCAN+rVV10": {"on_each_member's_sign": {"agree": 4, "disagree": 0}, "on_each_pair's_order": {"agree": 6, "disagree": 0}, "mean_difference": 0.05, "mean_absolute_difference_as_percent_of_the_mean_size": 0.5, "mean_absolute_difference_in_changes_between_members_as_percent_of_their_mean_size": 14.1}, "HSE06 against r²SCAN+rVV10": {"on_each_member's_sign": {"agree": 4, "disagree": 0}, "on_each_pair's_order": {"agree": 6, "disagree": 0}, "mean_difference": -0.025, "mean_absolute_difference_as_percent_of_the_mean_size": 0.6, "mean_absolute_difference_in_changes_between_members_as_percent_of_their_mean_size": 12.7}}}, {"quantity": "the polar phase's e33, in C/m²", "methods_and_checks": ["DFT, for one domain at 0 K, from structures that the learned potential PET-MAD proposed. Each functional has its own relaxations. Signs are for an axis along the polarisation, as counted from the fluorite structure. This quantity wasn't checked against measurements in HfO2 or ZrO2."], "members": [{"member": "n = 0 (Hf32O64)", "r²SCAN+rVV10": -1.4, "r²SCAN": -1.27, "PBEsol": -1.34, "LDA": -1.47, "HSE06": -1.3}, {"member": "n = 1 (Hf30ScNbO64)", "r²SCAN+rVV10": -1.39, "r²SCAN": -1.28, "PBEsol": -1.32, "LDA": -1.45, "HSE06": -1.31}, {"member": "n = 2 (Hf28Sc2Nb2O64)", "r²SCAN+rVV10": -1.39, "r²SCAN": -1.28, "PBEsol": -1.33, "LDA": -1.45, "HSE06": -1.32}, {"member": "n = 4 (Hf24Sc4Nb4O64)", "r²SCAN+rVV10": -1.42, "r²SCAN": -1.36, "PBEsol": -1.36, "LDA": -1.46, "HSE06": -1.43}], "agreement": {"margin": 0.015, "all methods": {"on_each_member's_sign": {"agree": 4, "disagree": 0}, "on_each_pair's_order": {"agree": 0, "disagree": 1, "too_close_to_tell": 5}}, "r²SCAN against r²SCAN+rVV10": {"on_each_member's_sign": {"agree": 4, "disagree": 0}, "on_each_pair's_order": {"agree": 3, "disagree": 0, "too_close_to_tell": 3}, "mean_difference": 0.102, "mean_absolute_difference_as_percent_of_the_mean_size": 7.3, "mean_absolute_difference_in_changes_between_members_as_percent_of_their_mean_size": 210.0}, "PBEsol against r²SCAN+rVV10": {"on_each_member's_sign": {"agree": 4, "disagree": 0}, "on_each_pair's_order": {"agree": 3, "disagree": 0, "too_close_to_tell": 3}, "mean_difference": 0.0625, "mean_absolute_difference_as_percent_of_the_mean_size": 4.5, "mean_absolute_difference_in_changes_between_members_as_percent_of_their_mean_size": 30.0}, "LDA against r²SCAN+rVV10": {"on_each_member's_sign": {"agree": 4, "disagree": 0}, "on_each_pair's_order": {"agree": 0, "disagree": 0, "too_close_to_tell": 6}, "mean_difference": -0.0575, "mean_absolute_difference_as_percent_of_the_mean_size": 4.1, "mean_absolute_difference_in_changes_between_members_as_percent_of_their_mean_size": 90.0}, "HSE06 against r²SCAN+rVV10": {"on_each_member's_sign": {"agree": 4, "disagree": 0}, "on_each_pair's_order": {"agree": 3, "disagree": 0, "too_close_to_tell": 3}, "mean_difference": 0.06, "mean_absolute_difference_as_percent_of_the_mean_size": 4.6, "mean_absolute_difference_in_changes_between_members_as_percent_of_their_mean_size": 340.0}}}, {"quantity": "the polar phase's d33 with its plane clamped, in pm/V", "methods_and_checks": ["DFT, for one domain at 0 K, from structures that the learned potential PET-MAD proposed. Each functional has its own relaxations. Signs are for an axis along the polarisation, as counted from the fluorite structure. This quantity wasn't checked against measurements in HfO2 or ZrO2."], "members": [{"member": "n = 0 (Hf32O64)", "r²SCAN+rVV10": -3.42, "r²SCAN": -3.1, "PBEsol": -3.42, "LDA": -3.64, "HSE06": -3.11}, {"member": "n = 1 (Hf30ScNbO64)", "r²SCAN+rVV10": -3.43, "r²SCAN": -3.14, "PBEsol": -3.43, "LDA": -3.63, "HSE06": -3.17}, {"member": "n = 2 (Hf28Sc2Nb2O64)", "r²SCAN+rVV10": -3.46, "r²SCAN": -3.19, "PBEsol": -3.47, "LDA": -3.66, "HSE06": -3.24}, {"member": "n = 4 (Hf24Sc4Nb4O64)", "r²SCAN+rVV10": -3.62, "r²SCAN": -3.46, "PBEsol": -3.63, "LDA": -3.76, "HSE06": -3.63}], "agreement": {"margin": 0.05, "all methods": {"on_each_member's_sign": {"agree": 4, "disagree": 0}, "on_each_pair's_order": {"agree": 3, "disagree": 0, "too_close_to_tell": 3}}, "r²SCAN against r²SCAN+rVV10": {"on_each_member's_sign": {"agree": 4, "disagree": 0}, "on_each_pair's_order": {"agree": 3, "disagree": 0, "too_close_to_tell": 3}, "mean_difference": 0.26, "mean_absolute_difference_as_percent_of_the_mean_size": 7.5, "mean_absolute_difference_in_changes_between_members_as_percent_of_their_mean_size": 79.4}, "PBEsol against r²SCAN+rVV10": {"on_each_member's_sign": {"agree": 4, "disagree": 0}, "on_each_pair's_order": {"agree": 3, "disagree": 0, "too_close_to_tell": 3}, "mean_difference": -0.005, "mean_absolute_difference_as_percent_of_the_mean_size": 0.1, "mean_absolute_difference_in_changes_between_members_as_percent_of_their_mean_size": 6.3}, "LDA against r²SCAN+rVV10": {"on_each_member's_sign": {"agree": 4, "disagree": 0}, "on_each_pair's_order": {"agree": 3, "disagree": 0, "too_close_to_tell": 3}, "mean_difference": -0.19, "mean_absolute_difference_as_percent_of_the_mean_size": 5.5, "mean_absolute_difference_in_changes_between_members_as_percent_of_their_mean_size": 38.1}, "HSE06 against r²SCAN+rVV10": {"on_each_member's_sign": {"agree": 4, "disagree": 0}, "on_each_pair's_order": {"agree": 3, "disagree": 0, "too_close_to_tell": 3}, "mean_difference": 0.195, "mean_absolute_difference_as_percent_of_the_mean_size": 5.7, "mean_absolute_difference_in_changes_between_members_as_percent_of_their_mean_size": 158.7}}}, {"quantity": "the tetragonal phase's mean static permittivity", "methods_and_checks": ["DFT, for one domain at 0 K, from structures that the learned potential PET-MAD proposed. Each functional has its own relaxations. Against measurements, the static permittivity of stress-free cells in r²SCAN+rVV10 had errors of −31 to +145% (8 values) in HfO2 and its alloys and −11 to +27% (6 values) in ZrO2 and its alloys."], "members": [{"member": "n = 0 (Hf32O64)", "r²SCAN+rVV10": 79.6, "r²SCAN": 122.1, "PBEsol": 85.4, "LDA": 56.2, "HSE06": 81.3}, {"member": "n = 1 (Hf30ScNbO64)", "note": "In r²SCAN and HSE06 the tetragonal cell has distorted with the cell's own period, and only 33 to 40% of the Hf and Zr that could have eight bonds keep them. That can halve its permittivity. The other methods are in a less distorted form.", "r²SCAN+rVV10": 79.1, "r²SCAN": 31.4, "PBEsol": 86.4, "LDA": 58.0, "HSE06": 28.2}, {"member": "n = 2 (Hf28Sc2Nb2O64)", "note": "In every method the tetragonal cell has distorted with the cell's own period, and only 29 to 79% of the Hf and Zr that could have eight bonds keep them. That can halve its permittivity. In r²SCAN+rVV10 the tetragonal cell would deform if it were wholly free, so its permittivity is only that of a held cell. The other methods weren't tested for that. The tetragonal phase's ions don't respond linearly to fields of ±1 MV/cm in r²SCAN+rVV10, so its linear values may hold only for much smaller ones.", "PBEsol": 48.6, "LDA": 48.9, "HSE06": 29.6}, {"member": "n = 4 (Hf24Sc4Nb4O64)", "note": "In every method the tetragonal cell has distorted with the cell's own period, and only 54 to 79% of the Hf and Zr that could have eight bonds keep them. That can halve its permittivity.", "r²SCAN+rVV10": 42.8, "r²SCAN": 50.8, "PBEsol": 44.8, "LDA": 45.9, "HSE06": 48.8}]}, {"quantity": "the monoclinic phase's mean static permittivity", "methods_and_checks": ["DFT, for one domain at 0 K, from structures that the learned potential PET-MAD proposed. Each functional has its own relaxations. Against measurements, the static permittivity of stress-free cells in r²SCAN+rVV10 had errors of −31 to +145% (8 values) in HfO2 and its alloys and −11 to +27% (6 values) in ZrO2 and its alloys."], "members": [{"member": "n = 0 (Hf32O64)", "r²SCAN+rVV10": 17.3, "r²SCAN": 17.6, "PBEsol": 18.2, "LDA": 17.5, "HSE06": 17.0}, {"member": "n = 1 (Hf30ScNbO64)", "r²SCAN+rVV10": 17.7, "r²SCAN": 18.1, "PBEsol": 18.7, "LDA": 17.9, "HSE06": 17.4}, {"member": "n = 2 (Hf28Sc2Nb2O64)", "r²SCAN+rVV10": 18.2, "r²SCAN": 18.6, "PBEsol": 19.2, "LDA": 18.3, "HSE06": 18.0}, {"member": "n = 4 (Hf24Sc4Nb4O64)", "r²SCAN+rVV10": 19.0, "r²SCAN": 19.4, "PBEsol": 20.1, "LDA": 19.1, "HSE06": 18.7}], "agreement": {"margin": 0.2, "all methods": {"on_each_member's_sign": {"agree": 4, "disagree": 0}, "on_each_pair's_order": {"agree": 6, "disagree": 0}}, "r²SCAN against r²SCAN+rVV10": {"on_each_member's_sign": {"agree": 4, "disagree": 0}, "on_each_pair's_order": {"agree": 6, "disagree": 0}, "mean_difference": 0.375, "mean_absolute_difference_as_percent_of_the_mean_size": 2.1, "mean_absolute_difference_in_changes_between_members_as_percent_of_their_mean_size": 5.4}, "PBEsol against r²SCAN+rVV10": {"on_each_member's_sign": {"agree": 4, "disagree": 0}, "on_each_pair's_order": {"agree": 6, "disagree": 0}, "mean_difference": 1.0, "mean_absolute_difference_as_percent_of_the_mean_size": 5.5, "mean_absolute_difference_in_changes_between_members_as_percent_of_their_mean_size": 10.7}, "LDA against r²SCAN+rVV10": {"on_each_member's_sign": {"agree": 4, "disagree": 0}, "on_each_pair's_order": {"agree": 6, "disagree": 0}, "mean_difference": 0.15, "mean_absolute_difference_as_percent_of_the_mean_size": 0.8, "mean_absolute_difference_in_changes_between_members_as_percent_of_their_mean_size": 7.1}, "HSE06 against r²SCAN+rVV10": {"on_each_member's_sign": {"agree": 4, "disagree": 0}, "on_each_pair's_order": {"agree": 6, "disagree": 0}, "mean_difference": -0.275, "mean_absolute_difference_as_percent_of_the_mean_size": 1.5, "mean_absolute_difference_in_changes_between_members_as_percent_of_their_mean_size": 5.4}}}]}